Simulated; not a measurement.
{"formula": "Rb2SCl4", "space_group": "I4/mmm", "property": "effective masses", "method": {"name": "r²SCAN+rVV10 without spin–orbit coupling or phonons, as the bare bands' conductivity masses, averaged over each edge's carriers at 300 K", "program": "The DFT code and BoltzTraP2 26.3.1", "known_error": "We have no test on bands as narrow as its holes', whose masses depend strongly on the functional, and whose real carriers often hop as small polarons, while in our tests the electrons' masses of 12 semiconductors were 8% off HSE06's."}, "notes": ["A carrier's mass is the harmonic mean over directions.", "The distance to the next band is the least at one k-point, among the states within 0.1 eV of the edge.", "Values are capped at 50 mₑ. A heavier mass is only rough, and the interpolation's noise can make it far too light.", "Coordinates of k are in the reciprocal axes of the conventional cell.", "The remaining notes are on the crystal's structure and ground state.", "The gap of a halide in r²SCAN+rVV10 is typically 25 to 35% too narrow, by our tests."], "values": {"electron_mass_mₑ": 0.94, "electron_masses_by_direction_mₑ": {"in the ab plane": 0.63, "along c": 47}, "electron_density_of_states_mass_mₑ": 4.1, "effective_density_of_conduction_states_at_300_K_per_cm3": 2.1e+20, "conduction_bottom_at": "near k = (0.51, 0, 0)", "distance_to_the_next_conduction_band_eV": 0.62, "hole_mass_mₑ": 14, "hole_masses_by_direction_mₑ": {"in the ab plane": 9.7, "along c": "over 50"}, "hole_density_of_states_mass_mₑ": 16, "effective_density_of_valence_states_at_300_K_per_cm3": 1.6e+21, "valence_top_at": "zone-boundary point k = (0.5, 0.5, 0.5)", "distance_to_the_next_valence_band_eV": 0.75}, "structure": {"cell": {"a": 7.112, "c": 8.671}, "sites": [["Rb", "4d", 0, 0.5, 0.25], ["S", "2a", 0, 0, 0], ["Cl", "8h", 0.2354, 0.2354, 0]], "relaxed_in": "r²SCAN+rVV10", "starting_structure": "a calculated one from the Alexandria database"}, "ground_state": {"method": "r²SCAN+rVV10", "program": "dft", "energy_above_hull_meV_per_atom": 67, "magnetic_order": "none"}, "notes_on_the_results": {"notes": ["Holes, whose edge lies at the zone-boundary point k = (0.5, 0.5, 0.5): 9.65 mₑ in the ab plane and 800 along c, with a harmonic mean of 14.4. Their density-of-states mass, with all bands and valleys, is 15.7 mₑ. At the edge's own wavevector, the next band lies 0.75 eV lower. Among the states within 0.1 eV of the edge, that vertical distance is no smaller."]}, "run_times": {"this_property": ["r²SCAN+rVV10 single point with band energies (7 atoms, 75 k-points, bands at 36 k-points): 10 s on 4 vCPUs (Intel Xeon).", "r²SCAN+rVV10 single point with band energies, 4 runs (7 atoms, 75 k-points): from 11 s to 25 s (both of those: bands at 320 k-points) on 16 vCPUs (Intel Xeon), summing to 72 s.", "BoltzTraP2, band interpolation and Boltzmann transport (7 atoms, 3 bands, 452 irreducible k-points): 6 s on 4 vCPUs (AMD EPYC).", "Together these used 20 vCPU-minutes."]}}